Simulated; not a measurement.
{"formula": "AcH2I", "space_group": "P-3m1", "property": "band gap", "method": {"name": "HSE06, without phonons or spin–orbit coupling, but for the values that name the coupling", "program": "dft", "known_error": "In our tests on 150 semiconductors to which it gave 1 to 4 eV, HSE06 missed the measured gap by 0.3 eV on average, and was up to about 1 eV too narrow in ionic ones."}, "notes": ["HSE06's band edges were sought on its k-mesh, at points where the ground state's bands lie at or near their edges, and where its own levels pointed to a narrower gap. So a place that symmetry doesn't fix is usually taken from those bands, and is only rough.", "The change that spin–orbit coupling makes to the gap is from HSE06 made self-consistent with it.", "Coordinates of k are in the reciprocal axes of the conventional cell."], "values": {"band_gap_eV": 3.51, "gap_type": "indirect", "valence_top_at": "Γ", "conduction_bottom_at": "K", "least_direct_gap_eV": 4.08, "least_direct_gap_at": "near k = (0.07, 0.03, 0.08)", "band_gap_with_spin_orbit_eV": 3.49, "least_direct_gap_with_spin_orbit_eV": 3.99}, "structure": {"cell": {"a": 4.272, "c": 11.628}, "sites": [["Ac", "2d", "1/3", "2/3", 0.154], ["H", "2c", 0, 0, 0.1353], ["H", "2d", "1/3", "2/3", 0.9367], ["I", "2d", "1/3", "2/3", 0.6485]], "relaxed_in": "r²SCAN+rVV10", "starting_structure": "a calculated one from the Alexandria database"}, "ground_state": {"method": "r²SCAN+rVV10", "program": "dft", "energy_above_hull_meV_per_atom": 0, "band_gap_eV": 3.06, "band_gap_with_spin_orbit_eV": 3.03, "magnetic_order": "none"}, "run_times": {"this_property": ["HSE06 single point with band energies, 2 runs (8 atoms, 36 k-points): 13 s (bands at 1 k-point) and 18 s (bands at 4 k-points) on 16 vCPUs.", "HSE06+SOC single point with band energies (8 atoms, 36 k-points, bands at 1 k-point): 3.7 min on 32 vCPUs (AMD EPYC).", "Together these used 2.1 vCPU-hours."]}}